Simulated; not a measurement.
{"formula": "W3Te4Se2", "space_group": "P-6m2", "property": "electronic permittivity and Born charges", "method": {"name": "HSE06 perturbation theory, with the ions held, on the structure from r²SCAN+rVV10", "program": "dft", "known_error": "In our tests of HSE06 on 19 crystals without moments, the electronic permittivity was typically 2% from the measured one, and at worst 35% too low."}, "notes": ["The indices and the reflectance, at normal incidence, hold well below the gap and above the vibrations, and the polarisability is by Clausius and Mossotti's relation. A single permittivity is a mean over directions, and the single index and the reflectance follow from the mean electronic permittivity. The principal indices are listed lowest first, and the birefringence is their spread.", "Tensors have x along a and y in the plane of a and b, and a Born tensor is that of the atom at its site's listed position, with a row for each direction of the field. An element's sites are numbered in the structure's order.", "The structure's stability wasn't tested in HSE06.", "The remaining notes are on the crystal's structure and ground state.", "The ground state's two gaps alone don't show whether spin–orbit coupling has inverted the bands.", "With spin–orbit coupling a gap in r²SCAN+rVV10 is usually too narrow, unless the bands are inverted, so it needn't be nearer the real one than the gap without."], "caution": "Some of these results are doubtful; see the notes after them.", "values": {"electronic_permittivity": 12.4, "refractive_index": 3.52, "principal_refractive_indices": [2.464, 3.949, 3.949], "birefringence": 1.485, "reflectance_below_the_gap": 0.311, "electronic_polarisability_Å3_per_formula_unit": 42.0, "electronic_permittivity_tensor": [[15.6, 0, 0], [0, 15.6, 0], [0, 0, 6.07]], "born_charges_e": [{"site": "W1", "mean": -1.01, "tensor": [[-1.15, 0, 0], [0, -1.15, 0], [0, 0, -0.75]]}, {"site": "W2", "mean": -2.06, "tensor": [[-2.68, 0, 0], [0, -2.68, 0], [0, 0, -0.82]]}, {"site": "Te1", "mean": 1.02, "tensor": [[1.34, 0, 0], [0, 1.34, 0], [0, 0, 0.39]]}, {"site": "Te2", "mean": 1.03, "tensor": [[1.33, 0, 0], [0, 1.33, 0], [0, 0, 0.42]]}, {"site": "Se", "mean": 0.51, "tensor": [[0.58, 0, 0], [0, 0.58, 0], [0, 0, 0.39]]}]}, "structure": {"cell": {"a": 3.451, "c": 21.527}, "sites": [["W", "1a", 0, 0, 0], ["W", "2h", "1/3", "2/3", 0.3166], ["Te", "2g", 0, 0, 0.2314], ["Te", "2g", 0, 0, 0.4018], ["Se", "2h", "1/3", "2/3", 0.075]], "relaxed_in": "r²SCAN+rVV10", "starting_structure": "a calculated one from the Alexandria database"}, "ground_state": {"method": "r²SCAN+rVV10", "program": "dft", "energy_above_hull_meV_per_atom": 62, "magnetic_order": "none"}, "notes_on_the_results": {"notes": ["The field's first k-mesh was too coarse, so HSE06's response is from a finer one.", "Where the gap without exact exchange is narrow or closed, as it is here, HSE06's electronic permittivity can be far off.", "Spin–orbit coupling more than halves the gap in r²SCAN+rVV10, so these values, which leave it out, may be far off.", "The remaining notes are on the crystal's structure and ground state.", "In a separate calculation of its elastic constants at 0 K, a strain lowered the structure's energy, so it came out mechanically unstable. These values are for it undistorted.", "In r²SCAN+rVV10, a gap as narrow as this crystal's is often half the real one, or less."]}, "run_times": {"this_property": ["HSE06 single point (9 atoms, 49 k-points): 22 s on 16 vCPUs (Intel Xeon).", "HSE06 DFPT permittivity and Born charges with their ground state, 2 runs (9 atoms): 7.0 min (49 k-points) and 19 min (200 k-points) on 32 vCPUs (Intel Xeon).", "Together these used 14 vCPU-hours."]}}